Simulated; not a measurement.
{"fragment": "CHNH", "formula": "CH2N", "face": "CoAl(110)", "about": "Part of a network of reactions for the thermal atomic layer deposition of CoAl on itself. The slab was cut from the crystal at rev-vdW-DF2's lattice (a = 2.839 Å), and is 6.2 Å thick, with its lowest 50% of atoms held and Al and Co outermost. It's the face that NiAl and RhAl have lowest in rev-vdW-DF2, and its surface energy is 5% above that of CoAl's own lowest, (210), at the middle of the film's range of chemical potentials. In rev-vdW-DF2's tests of this slab with Cl, CO and an adatom, a finer k-mesh than the energies' moved an energy of adsorption by up to 0.02 eV (0.8%), a wider cell (where the site was the same) by 0.006 eV (0.3%), and more held layers by 0.04 eV (1.9%), where the percentages are of those energies' mean size. The clean slab has no moment in rev-vdW-DF2, but r²SCAN+rVV10 has a magnetic state that is 41 meV an atom lower, which isn't used.", "method": "Plane-wave PAW DFT. rev-vdW-DF2 made the structures and vibrations, from starts that learned potentials proposed, and r²SCAN+rVV10, optB88-vdW and RPBE are single points on those structures. optB88-vdW is close kin to rev-vdW-DF2, so their agreement shows little, and RPBE has no dispersion, so it binds large fragments too weakly. A star marks what is adsorbed. Each fragment is alone in its cell on a clean face, where a film that grows is crowded and rough. Energies are electronic, with no zero-point energy unless they say so. The slab is Al32Co32, with its lowest 32 atoms held, in a cell of 0.91 nm² by 22.5 Å, with a dipole correction. Its k-mesh is 2×2 shifted for structures and 3×3 shifted for energies, which are extrapolated from a Gaussian smearing of 0.2 eV. Each energy had a search for lower electronic states. rev-vdW-DF2's also tested for a magnet, and the other methods have spin only where it found one. Free molecules and solids were relaxed in rev-vdW-DF2 too, in cells and meshes of their own, and each method has one cutoff for them and the slab. Atoms count as bonded within 1.22 times the sum of their covalent radii plus 0.1 Å, and hollows of different stacking aren't told apart. Wavenumbers are with the slab held still, so by the reduced mass the stretch of a bond to one of its atoms is too low, by up to about half where that atom is much the lighter.", "search": "The learned potential PET-MAD relaxed 40 starts, which were made by docking it at random sites. It then tried 16 changes to the lowest. Another learned potential relaxed 96 more starts. DFT relaxed 4 of the proposed structures.", "known_errors": ["Against 9 binding energies of H, O and small molecules on Ru, Rh and Ir, derived from measurements, the mean absolute error was 0.33 eV (29% of the mean size) in rev-vdW-DF2, 0.49 (43%) in r²SCAN+rVV10, 0.33 (29%) in optB88-vdW and 0.29 (25%) in RPBE. In rev-vdW-DF2, all of them were too strong. RPBE's error is mostly that of NH₃ and two alkanes, which it binds too weakly or not at all. In rev-vdW-DF2, 7 differences between them of over 0.2 eV (0.61 on average) were 25% off, and 100% had the right sign. So rev-vdW-DF2 missed our pass mark (0.2 eV and 25%, with differences under 50% off and 85% right in sign). Trends between faces are barely tested. No measured case had a halogen, a precursor or a large ligand, or was on Mo or a compound.", "A random 75 early fragments were searched again, about three times as hard and from another seed. In rev-vdW-DF2 that found a state over 0.1 eV lower (3% of a mean formation energy) in 6 of them, by at most 0.8 eV. The larger ones among them had had about 50 to 65 starts on PET-MAD, where later ones have 112."], "first_starts_that_became_something_else_on_PET-MAD": {"CNH* + H*": 9}, "formation_energy_eV": {"reaction": "CH4(g) + NH3(g) → CHNH* + 2.5 H2(g)", "rev-vdW-DF2": 0.63, "r²SCAN+rVV10": 0.66, "optB88-vdW": 0.65, "RPBE": 1.46, "range": "0.83 eV, 98% of their mean size (0.03 eV without RPBE)", "signs": "agree"}, "in_rev-vdW-DF2": {"bonded": "C to 1 Al and 2 Co; N to 1 Al and 1 Co", "bonds_to_the_slab_Å": {"C1–Co(s)": [1.9, 2.1], "C1–Al(s)": [2.42], "N3–Al(s)": [1.94], "N3–Co(s)": [2.01]}, "own_bonds_Å": {"C1–H2": 1.1, "C1–N3": 1.39, "N3–H4": 1.03}, "bader_charge_e": -1.02, "bader_charges_e": {"C1": -0.08, "H2": 0.03, "N3": -1.34, "H4": 0.37}, "work_function_eV": {"clean": 5.0, "with_it": 4.46}, "d_band_centre_of_the_bonded_atoms_when_clean_eV": -0.72, "largest_move_of_a_slab_atom_Å": 0.18, "wavenumbers_cm-1": "221 256 360 450 537 723 832 1094 1144 1287 2911 3330", "poses_and_their_eV_above_it_on_the_structures_mesh": [["C to 1 Al and 2 Co; N to 1 Al and 1 Co", 0.0], ["C to 2 Al and 1 Co; N to 2 Al and 1 Co", 0.39]], "structure_Å": "C1 0.00 0.00 1.34; H2 0.54 -0.40 2.22; N3 -0.45 1.30 1.49; H4 -0.19 1.82 2.33; Al(s) 1.73 -0.95 -0.05; Co(s) 0.81 1.31 -0.08; Co(s) -0.75 -0.89 -0.16; Al(s) -1.76 1.54 0.08"}, "run_times": ["a search for a fragment's poses with the learned potential PET-MAD (68 atoms): 117 s on 16 vCPUs (AMD EPYC).", "relaxations with a learned potential, and not DFT (68 atoms): 13 s on one shared H100.", "rev-vdW-DF2 relaxation of a slab, 5 runs (64 to 68 atoms): 17 to 125 s each on 16 vCPUs (AMD EPYC, Intel Xeon).", "rev-vdW-DF2 single point on a slab, with a search for lower electronic states, 3 runs (64 to 68 atoms): 11 to 349 s each on 16 vCPUs (AMD EPYC).", "r²SCAN+rVV10 single point on a slab, with a search for lower electronic states, 2 runs (64 to 68 atoms): 62 to 105 s each on 16 vCPUs (AMD EPYC).", "optB88-vdW single point on a slab, with a search for lower electronic states, 2 runs (64 to 68 atoms): 23 to 37 s each on 16 vCPUs (AMD EPYC).", "RPBE single point on a slab, with a search for lower electronic states, 2 runs (64 to 68 atoms): 15 to 33 s each on 16 vCPUs (AMD EPYC).", "rev-vdW-DF2 force constants of an adsorbate by finite differences in the DFT code (68 atoms): 260 s on 16 vCPUs (AMD EPYC)."]}